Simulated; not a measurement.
{"formula": "La3Co2ScO9", "space_group": "P-3m1", "property": "relaxed structure and formation energy", "method": {"name": "r²SCAN+U (U = 2.3 eV on Co)", "program": "dft", "known_error": "On oxides and halides with a U in our tests, it missed measured formation enthalpies by 0.03 eV per atom and volumes by 1% on average. Its competing phases and elements may have used any of our builds. Put on one zero, their energies agreed within 0.13 meV per atom in nine of ten, but about one magnetic run in fifty ended in another state."}, "notes": ["A learned potential took the relaxation's first steps, and DFT finished it. No distortion of lower symmetry was looked for, except any that an order of spins or orbitals brings, so the crystal may be unstable against one.", "The hull is built from a list of measured and predicted phases of these elements, in the same method. Most of those were relaxed by a learned potential and then loosely by DFT, which in a few left the potential's cell as it was.", "The energies of the metals with a U, and of O₂, F₂ and Cl₂, each have a shift that is fitted to measured formation enthalpies.", "A label such as La1 counts that element's sites, in the structure's order.", "Our list of phases has no other structure of this formula, so none was compared.", "In a compound of low-spin Fe, Co or Ni without moments, the gap in r²SCAN+U can be too wide as well as too narrow."], "structure": {"cell": {"a": 5.455, "c": 6.738}, "sites": [["La", "1a", 0, 0, 0], ["La", "2d", "1/3", "2/3", 0.313], ["Co", "2d", "1/3", "2/3", 0.8347], ["Sc", "1b", 0, 0, 0.5], ["O", "3e", 0.5, 0, 0], ["O", "6i", 0.1724, 0.8276, 0.6775]], "relaxed_in": "r²SCAN+U (U = 2.3 eV on Co)", "before_relaxation": {"source": "a calculated one from the Alexandria database", "space_group": "P-3m1", "cell": {"a": 5.484, "c": 6.805}, "sites": [["La", "1a", 0, 0, 0], ["La", "2d", "1/3", "2/3", 0.3067], ["Co", "2d", "1/3", "2/3", 0.8339], ["Sc", "1b", 0, 0, 0.5], ["O", "3e", 0.5, 0, 0], ["O", "6i", 0.1716, 0.8284, 0.679]]}}, "values": {"formation_energy_eV_per_atom": -2.972, "energy_above_hull_meV_per_atom": 35, "band_gap_eV": 2.54, "gap_is_direct": false, "least_direct_gap_eV": 2.58, "density_g_per_cm3": 6.92, "volume_Å3_per_atom": 11.58, "magnetic_order": "none", "dimensions_of_bonding": 3, "is_polar": false, "nearest_neighbours_Å": {"Co–O": 1.85, "Sc–O": 2.02, "La–O": 2.63}, "neighbours": {"La1": "12 O (6 at 2.72 and 6 at 2.73 Å) [LaO₁₂ cuboctahedron]", "La2": "12 O (3 at 2.63, 6 at 2.73 and 3 at 2.89 Å) [LaO₁₂ cuboctahedron]", "Co": "6 O (3 at 1.85 and 3 at 1.93 Å) [CoO₆ octahedron]", "Sc": "6 O at 2.02 Å [ScO₆ octahedron]", "O1": "2 Co at 1.93 Å (180° apart) and 4 La (2 at 2.63 and 2 at 2.73 Å)", "O2": "1 Co at 1.85 Å, 1 Sc at 2.02 Å (Co–O–Sc 179°) and 4 La (1 at 2.72, 2 at 2.73 and 1 at 2.89 Å)"}, "shortest_distances_of_other_pairs_Å": {"La–Co": 3.22, "La–Sc": 3.37, "La–La": 3.79, "Co–Co": 3.86, "Co–Sc": 3.87}, "lowest_mixture_of_other_formulas": [{"formula": "La2CoScO6", "space_group": "P2_1/c", "share_of_atoms": 0.667, "formation_energy_eV_per_atom": -3.237, "structure_is_from": "our own calculations"}, {"formula": "LaCoO3", "space_group": "R-3c", "share_of_atoms": 0.333, "formation_energy_eV_per_atom": -2.546, "structure_is_from": "the Materials Project"}], "energy_above_that_mixture_meV_per_atom": 35}, "notes_on_the_results": {"notes": ["Through its 12 O, La1 shares faces with 6 La, 6 Co and 2 Sc, and corners with 12 La. Through its 12 O, La2 shares faces with 6 La, 5 Co and 3 Sc, and corners with 12 La. Through its 6 O, Co shares faces with 8 La, and corners with 3 Co (Co–O–Co 180°) and 3 Sc. Through its 6 O, Sc shares faces with 8 La, and corners with 6 Co.", "The formation energy is relative to double hcp La, Co's fitted energy, hcp Sc (ferromagnetic in r²SCAN, unlike the real metal; the moments lower that metal by about 40 meV per Sc atom) and O₂'s fitted energy.", "This is the lowest state found from six collinear starts. With the two compared states relaxed and with the full k-points, this state lies 800 meV per Co below parallel spins. Of the final runs with clear moments, the lowest is antiferromagnetic, with moments of up to 2.9 μB, and lies 590 meV per Co above the ground state.", "Occupations of the d shells' natural orbitals, out of 1 for each spin, with U = 2.3 eV on Co: Co, 0.99 × 3, 0.33 × 2 in both spins.", "The band gap is indirect, from a point near k = (0.28, 0, 0.22) to Γ. The least direct gap lies at Γ. Here k is in the reciprocal axes of the conventional cell."]}, "run_times": {"relaxation_and_ground_state": ["The learned potential PET-OMat, first guess at the structure, which DFT may not use (15 atoms): 7 s on 4 vCPUs (AMD EPYC).", "r²SCAN+U single point, 7 runs (15 atoms): from 6 s (36 k-points, light settings) to 24 s (100 k-points, spin-polarised, light settings) on 4 vCPUs (AMD EPYC), summing to 1.9 min.", "r²SCAN+U single point, 5 runs (spin-polarised): from 10 s (30 atoms, 50 k-points, light settings) to 35 s (30 atoms, 72 k-points, light settings) on 16 vCPUs (AMD EPYC), summing to 81 s.", "r²SCAN+U relaxation (15 atoms, 72 k-points, 5 steps): 15 s on 4 vCPUs (AMD EPYC).", "r²SCAN+U relaxation, 2 runs (15 atoms, spin-polarised, 7 steps): 15 s (100 k-points) and 31 s (4×4×4 k-mesh) on 16 vCPUs (AMD EPYC).", "r²SCAN+U search for the lowest filling of the orbitals (15 atoms, 18 k-points, spin-polarised, light settings): 5.0 min on 4 vCPUs (AMD EPYC).", "r²SCAN+U single point with band energies, 3 runs (15 atoms, 288 k-points): from 15 s (bands at 12 k-points) to 19 s (bands at 39 k-points) on 4 vCPUs (AMD EPYC), summing to 52 s.", "Together these used 66 vCPU-minutes."]}}